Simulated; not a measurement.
{"formula": "AsTeS2", "space_group": "P1", "property": "second-order optical susceptibility", "method": {"name": "r²SCAN perturbation theory to third order, for the electrons at low frequency with the ions held, on the structure from r²SCAN+rVV10", "program": "The DFT code, with our own scripts for the figures over directions", "known_error": "In our tests on CdTe, ZnGeP₂, GaAs and ZnO, whose gaps in r²SCAN are under 1.5 eV, the largest entries were 1.2, 1.2, 1.35 and 3.2 times those measured with infrared light (ZnO's by Zu et al., arXiv:2304.14532), and a smaller entry was far rougher."}, "notes": ["The response has local fields but no excitons, and keeps r²SCAN's own gap, which is about 1.1 eV on its k-mesh, though a mesh can miss the band edges.", "d is half of χ⁽²⁾, in Voigt's notation with x along a and y in the plane of a and b. Symmetry, and Kleinman's at low frequency, gives the entries that aren't listed, and all change sign in the inverted crystal.", "A powder's d is Kurtz and Perry's root mean square over orientations, which ignores phase matching. The largest d is a size, without its sign.", "The values leave out spin–orbit coupling.", "The remaining notes are on the crystal's structure and ground state.", "Without spin–orbit coupling, a narrow gap in r²SCAN+rVV10 of a compound of Sb, Te, Hg or Tl can be too wide as well as too narrow."], "caution": "The crystal's structure or ground state is in some doubt; see the notes after the results.", "values": {"powder_d_pm_per_V": 37.7, "largest_d_with_pump_and_harmonic_polarised_alike_pm_per_V": 75.9, "light_polarised_for_that_d": "at θ = 72° from z and φ = 79° from x", "d_pm_per_V": {"d22": -60.8, "d33": -27.8, "d32": -27.4, "d23": 13.4, "d13": -13.1, "d11": -11.5, "d14": -9.07, "d12": -6.75, "d16": -2.95, "d31": 1.16}, "refractive_indices_for_light_polarised": {"at θ = 87° from z and φ = 170° from x": 2.372, "at θ = 4° from z and φ = 39° from x": 2.823, "at θ = 87° from z and φ = −100° from x": 3.14}, "miller_ratio_pm_per_V": 0.119}, "structure": {"cell": {"a": 4.69, "b": 5.939, "c": 8.719, "alpha": 89.66, "beta": 103.19, "gamma": 80.17}, "sites": [["As", "1a", 0, 0, 0], ["As", "1a", 0.5466, 0.5729, 0.9032], ["Te", "1a", 0.1505, 0.0388, 0.4336], ["Te", "1a", 0.3268, 0.5675, 0.4662], ["S", "1a", 0.1591, 0.5255, 0.7042], ["S", "1a", 0.2487, 0.6364, 0.0786], ["S", "1a", 0.58, 0.9339, 0.8266], ["S", "1a", 0.7599, 0.0536, 0.1997]], "relaxed_in": "r²SCAN+rVV10", "starting_structure": "a calculated one from the Alexandria database"}, "ground_state": {"method": "r²SCAN+rVV10", "program": "dft", "energy_above_hull_meV_per_atom": 63, "magnetic_order": "none"}, "notes_on_the_results": {"notes": ["Miller's ratio is the powder's d over the cube of the mean linear susceptibility. The run bounds its own numerical error at 0.11 pm/V in an entry of d.", "The remaining notes are on the crystal's structure and ground state.", "The crystal's relaxation moved far from the starting structure.", "Started from a learned potential's guess instead, DFT relaxes the crystal into another form, with space group P1 and 29.14 Å³ per atom, which is 13 meV per atom lower, and which the energy above the hull doesn't count."]}, "run_times": {"this_property": ["r²SCAN DFPT Raman tensors and χ⁽²⁾ with their ground state (8 atoms, 60 k-points, 648-point k-mesh for the density and further k-points of its own for the field's response): 26 min on 16 vCPUs (AMD EPYC)."]}}